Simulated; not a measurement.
{"formula": "Ba2In", "space_group": "Pnma", "property": "a calculation that gave no result", "of": {"calculation": "a search for hops in a learned potential", "settings": {"ion": "Ba", "by": "interstitial"}}, "method": {"name": "a search for hops in a learned potential, for the crystal as relaxed in r²SCAN", "program": "UPET 0.3.1, and the DFT code"}, "caution": "The crystal's structure or ground state is in some doubt; see the notes after the results.", "structure": {"cell": {"a": 8.243, "b": 5.926, "c": 10.975}, "sites": [["Ba", "4c", 0.0198, 0.25, 0.1899], ["Ba", "4c", 0.1729, 0.25, 0.5752], ["In", "4c", 0.2361, 0.25, 0.8955]], "relaxed_in": "r²SCAN", "starting_structure": "a calculated one from the Materials Project"}, "ground_state": {"method": "r²SCAN", "program": "dft", "energy_above_hull_meV_per_atom": 10, "magnetic_order": "ferromagnetic", "kind_of_order_is_decided_in_this_method": false}, "notes_on_the_results": {"notes": ["No barrier is given for interstitial Ba, since the search in the learned potential failed to reach the saddle of a hop that may decide the barrier. So DFT had no sound path to calculate. The search ran in the learned potential PET-OMat, in a supercell of 48 atoms that repeats every 13.7 Å, with the crystal's lattice held. The interstitial and its saddles were then relaxed again in a cell of 288 atoms (23.7 Å), whose energies are given. The interstitial is at (0.05, 0.75, 0.08), with 4 In at 3.24 to 3.69 Å and 4 Ba at 3.30 to 3.63 Å. Energies are counted from the interstitial's lowest form. The lowest hops are one in which 2 atoms move together, by 3.24 and 3.22 Å, with its saddle at 0.30 eV; one in which 2 atoms move together, by 4.26 and 2.27 Å, at 0.47 eV; one of 5.63 Å in the ac plane, at 0.99 eV in the smaller cell; one in which 2 atoms move together, by 5.50 and 2.97 Å, at 1.01 eV in the smaller cell. A saddle that is given only for the smaller cell couldn't be followed into the larger. Of 8 candidate hops, 6 were followed to a saddle, and 2 of those proved to be several hops in a row. As the potential relaxes them, without DFT, the hops that it followed to a saddle cross the crystal along b at 0.30 eV, which is at best an upper limit. That figure doesn't count as a value. Halfway along, and roughly relaxed by the potential in the smaller cell, one hop whose saddle wasn't reached lies at 0.12 eV. The search broke down there, so that is no result. Every barrier, place, length and energy here, but the perfect crystal's, comes from structures that the learned potential relaxed and DFT didn't. Fixed settings of the search for hops, unless a run says otherwise: BFGS relaxes the defect's forms to 0.015 eV/Å or for 150 steps, whichever comes first. Each hop is first relaxed halfway along, in up to 5 of the roomiest ways past the atoms in between. Only hops that may bear on a barrier, and a few more, get a band, by one of those ways. Another way gets one only if its middle lies below that band's top, so a lower way can be missed. A band starts with 5 to 9 images between its ends, and has springs of 1 eV/Å² and the improved tangent. FIRE moves it to 0.3 eV/Å or for 25 steps, and then, with its top image climbing and looser limits for the others, to 0.04 eV/Å or for 80 steps. A band that passes a resting place is split there. A top image that hasn't settled is then moved on its own, by BFGS. A hop is given up if its ends relax to other places, if over 0.12 eV/Å is left on its top image, or if an atom jumps over 2.2 Å between images. In a larger cell BFGS relaxes each form and saddle to 0.01 eV/Å or for 110 steps, with a saddle kept from moving along its unstable mode, or along its band if none is found. It counts as lost there if its fastest atom's distance to one of its 4 nearest neighbours changes by over 0.3 Å. Any band still running 120 minutes into the search is stopped, and so is any relaxation at 180 minutes. Fixed settings of the denser bands in PET-OMat: up to 12 hops that still have no saddle, and may decide the easiest path or the barrier that was asked for, get such bands from two starts, and keep the lower. Those have 7 to 35 images between their ends, whatever number the run has set, and springs of 5 eV/Å². FIRE moves them whole for up to 250 steps, and only then do their top images climb, by BFGS. They are given up 220 minutes into the search, and in this potential the search's other two limits on time are 180 minutes longer than usual. Within one search, any second potential only recalculates the energies, with no atom moved, and its figures aren't given here.", "The remaining notes are on the crystal's structure and ground state.", "Learned potentials relaxed some other structures of this formula and put them higher, and DFT didn't calculate them, so one may still be lower.", "The magnetic order is undecided, since the lowest states are too close to rank with confidence. DFT often gives a metal weak moments that the real one lacks, so this one's may not be real."]}, "run_times": {"this_calculation": ["The learned potential PET-OMat, relaxations and nudged elastic bands for an interstitial's hops, then single points of the smaller cell in MACE-MPA-0 (49 atoms, at least 6 paths, minima and saddles relaxed again with 289 atoms): 18 min on 16 vCPUs (AMD EPYC)."]}}